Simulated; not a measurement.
{"formula": "Ni", "space_group": "P6_3/mmc", "property": "electric field gradients and quadrupole couplings", "method": {"name": "r²SCAN", "program": "our DFT code", "known_error": "In our tests on 74 crystals, none a known magnet or with a U, 83 quadrupole couplings lay typically 10% from the measured ones, but small ones can be far off, and in four salts with nearly degenerate d orbitals Fe's Mössbauer splittings were mostly 1.6 to 3 times too large."}, "notes": ["The gradients are for atoms at rest. Vzz is the tensor's principal value of largest size. A coupling is the size of eQVzz/h, for the isotope's tabulated quadrupole moment Q (Stone, IAEA, INDC(NDS)-0833, 2021). A site's number counts its element's sites in the structure's order.", "The gradients are those of the magnetic state, whose order, uneven filling of the orbitals or slight distortion can give a site a gradient or an asymmetry that the structure's symmetry forbids. Where it makes a site's atoms differ, the largest is given. An NQR line leaves out the hyperfine field of that order, which would split it.", "The remaining notes are on the crystal's structure and ground state.", "A crystal with this formula and space group has been made, but this one began from another, predicted structure, and needn't have the same arrangement of atoms.", "r²SCAN can give a metal moments that are too large, or that the real one lacks, and can choose the wrong order."], "caution": "Some of these results are doubtful; see the notes after them.", "structure": {"cell": {"a": 2.458, "c": 8.069}, "sites": [["Ni", "2a", 0, 0, 0], ["Ni", "2c", "1/3", "2/3", 0.25]], "relaxed_in": "r²SCAN", "starting_structure": "a calculated one from the Alexandria database"}, "values": {"sites": {"Ni1": {"Vzz_1e21_V_per_m2": -1.44, "asymmetry": 0.0, "Vzz_axis": "along c", "isotope": "61Ni", "quadrupole_coupling_size_MHz": 5.64, "highest_NQR_line_MHz": 2.82}, "Ni2": {"Vzz_1e21_V_per_m2": 0.05, "asymmetry": 0.0, "Vzz_axis": "along c", "isotope": "61Ni", "quadrupole_coupling_size_MHz": 0.193, "highest_NQR_line_MHz": 0.096}}}, "ground_state": {"method": "r²SCAN", "program": "our DFT code", "energy_above_hull_meV_per_atom": 17, "magnetic_order": "ferromagnetic"}, "notes_on_the_results": {"notes": ["At Ni2, a coarser mesh of k-points changes the gradient by 18%.", "By Löwdin's projections, Ni1's d orbitals hold 8.79 electrons, and dxy + dx²−y² − (dxz + dyz)/2 − dz² is −0.04, with z along the axis of Vzz; Ni2's d orbitals hold 8.81 electrons, and dxy + dx²−y² − (dxz + dyz)/2 − dz² is +0.01, with z along the axis of Vzz. These counts move charge from anions to cations, so they compare only between sites with like neighbours, and to about 0.03 electron. A positive imbalance makes Vzz more positive, but uneven p orbitals, which aren't counted, often outweigh it.", "The gradient at Ni1 and Ni2 is less sure than the known error says. In our repeats of gradients over 0.3 × 10²¹ V/m² that passed our other checks, our DFT code's and VASP's sizes differed by over a quarter at 17 of 48 sites of Ni and 12 of 44 of Ir, against 4% of all others.", "The remaining notes are on the crystal's structure and ground state.", "Another structure of this formula, a measured one (COD 9013024) in space group Fm-3m, lies 17 meV per atom below the crystal."]}, "run_times": {"this_property": ["Our DFT code, r²SCAN single point with electric field gradients, 2 runs (4 atoms, spin-polarised): 48 s (10,890 k-points) and 98 s (28,350 k-points) on 16 vCPUs (AMD EPYC).", "Our DFT code, r²SCAN single point (4 atoms, 6,561 k-points, spin-polarised): 94 s on 4 vCPUs (AMD EPYC).", "Together these used 45 vCPU-minutes."]}}